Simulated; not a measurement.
{"formula": "FeGa", "space_group": "R-3m", "property": "orbital make-up of the electronic states", "method": {"name": "r²SCAN, with Löwdin's projections of the states", "program": "our DFT code", "known_error": "In our tests on 61 crystals, our DFT code and VASP agreed within 0.05 eV on a centre and 1 point on a share nine times in ten, but another choice of orbitals often changes a share by 10 to 60% of itself, and typically moves a centre by 0.1 eV, or by 0.3 for an early metal's d and 0.7 for a metal's p."}, "notes": ["Our DFT code projects the states on free atoms' orbitals, made orthogonal by Löwdin's method, and our own script averages over energy, so counts and shares are approximate.", "A shell's centre is the mean energy of the middle 80% of its filled states, over all its element's atoms, and its marks are the means around their 10% and 90% points. Its count includes its share of the bonds, so a formally empty shell has one too.", "Energies are from the Fermi level, and states are counted down to −12 eV, or −17 for Ga 4s and Ga 4p. A shell may have gaps between its marks, so its centre is a mean and needn't be a level. Weight in a distant band can pull a mark far out, and the centre too.", "Densities of states are of both spins, and are converged to about 5%, except beside narrow peaks and in dips. Those at the Fermi level are averaged over about 0.1 eV, so beside a steep edge they take in its tail.", "The rest of the states lies in shells that aren't named, such as most elements' outer s, or in no orbital, as between the atoms. Most metals' empty p shells aren't projected on, so their neighbours' counts and shares take in part of that weight.", "The remaining notes are on the crystal's structure and ground state.", "r²SCAN puts the magnetic metals Cr, Fe and Co too low in energy beside many of their compounds, so one that has been made can seem unstable, most of all where that element is among its competing phases.", "r²SCAN can give a metal moments that are too large, or that the real one lacks, and can choose the wrong order."], "values": {"filled_shells": {"Fe 3d": {"electrons_per_atom": 6.8, "centre_eV": -2.79, "lower_mark_eV": -4.7, "upper_mark_eV": -1.0}, "Ga 4s": {"electrons_per_atom": 1.2, "centre_eV": -7.05, "lower_mark_eV": -10.5, "upper_mark_eV": -2.5}, "Ga 4p": {"electrons_per_atom": 2.4, "centre_eV": -4.24, "lower_mark_eV": -8.9, "upper_mark_eV": -1.1}}, "states_at_the_fermi_level_per_eV_per_atom": 0.48, "mean_states_per_eV_per_atom_in_ranges_from_the_fermi_level": {"−1.5 to 0 eV": 0.57, "−0.3 to 0 eV": 0.38, "0 to 0.3 eV": 0.49, "0 to 1.5 eV": 0.68}, "shares_at_the_fermi_level_percent": {"Fe 3d": 75, "Ga 4p": 17, "Ga 4s": 4, "the rest": 4}, "states_at_the_fermi_level_per_eV_per_atom_of_its_element": {"Fe 3d": 0.73, "Ga 4s": 0.037, "Ga 4p": 0.16}}, "structure": {"cell": {"a": 12.464, "c": 7.7}, "sites": [["Fe", "3a", 0, 0, 0], ["Fe", "18h", 0.0731, 0.9269, 0.251], ["Fe", "18h", 0.1153, 0.8847, 0.5819], ["Ga", "3b", 0, 0, 0.5], ["Ga", "18f", 0.3873, 0, 0], ["Ga", "18h", 0.1163, 0.8837, 0.9256]], "relaxed_in": "r²SCAN", "starting_structure": "a measured one from the Crystallography Open Database"}, "ground_state": {"method": "r²SCAN", "program": "our DFT code", "energy_above_hull_meV_per_atom": 11, "magnetic_order": "ferromagnetic"}, "notes_on_the_results": {"notes": ["Within 1.5 eV of the Fermi level the density of states, per eV and atom and averaged over about 0.1 eV, is highest (1.06) at the upper end of that range. Within 1.5 eV of the Fermi level it is lowest (0.37) at −0.30 eV."]}, "run_times": {"this_property": ["Our DFT code, r²SCAN single point with density of states (26 atoms, 6×6×6 k-mesh, 11×11×11 k-mesh for the density of states, spin-polarised): 3.0 min on 16 vCPUs (AMD EPYC)."]}}